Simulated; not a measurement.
{"formula": "ZrPd2Si2", "space_group": "I4/mmm", "property": "electron–phonon coupling and superconductivity", "method": {"name": "Harmonic phonons and their coupling to the electrons by linear response in r²SCAN, without spin–orbit coupling, and then the isotropic Eliashberg equations, with an assumed μ* of 0.13, the conventional value (arXiv:cond-mat/9604124), which we take at the phonons' root mean square energy", "program": "dft", "known_error": "In our tests on 39 superconductors it gave 0.3 to 5.5 times the measured transition temperature, and typically 1.3 times, on 20 its λ was typically 1.5 times the value inferred from experiment, and a few metals that hardly superconduct, or don't, got transitions of up to 12 K."}, "notes": ["The mesh of phonons stands for a supercell 11 Å wide. The electrons' smearing of 0.4 eV, with which the phonons were calculated, can hide a weak charge-density wave. For the sums over the Fermi surface, the phonons and their coupling were interpolated onto a much denser mesh.", "Our own script gets the gap at 0 K, which is Δ and not 2Δ, from the isotropic transition by Mitrović's fit, the coherence length from that gap, and the penetration depth from λ and the plasma energy, as means over directions for a crystal without defects."], "caution": "Some of these results are doubtful; see the notes after them.", "values": {"electron_phonon_coupling_lambda": 0.53, "lambda_by_the_element_that_moves": {"Zr": 0.16, "Pd": 0.28, "Si": 0.09}, "three_lowest_branches_share_of_lambda_percent": 45, "most_strongly_coupled_share_of_the_zone_that_gives_half_of_lambda_percent": 40, "superconducting_temperature_K": 1.4, "superconducting_temperature_at_other_mu_star_K": {"0.10": 2.2, "0.16": 0.78}, "superconducting_temperature_anisotropic_K": 1.6, "superconducting_temperature_by_mcmillans_formula_K": 1.6, "superconducting_temperature_by_allen_and_dynes_formula_K": 1.6, "superconducting_gap_meV": 0.21, "gap_spread_percent": 60, "london_penetration_depth_nm": 44, "coherence_length_nm": 410, "sommerfeld_coefficient_with_phonon_enhancement_mJ_per_K2_per_mol_of_formula_units": 8.2, "states_of_both_spins_at_fermi_level_per_eV_per_atom": 0.46, "plasma_energy_eV": 5.5, "root_mean_square_fermi_speed_1e6_m_per_s": 0.63, "coupling_weighted_logarithmic_mean_phonon_energy_meV": 13, "coupling_weighted_root_mean_square_phonon_energy_meV": 19, "lambda_times_mean_square_phonon_energy_meV2": 190, "phonon_energy_below_which_half_of_lambda_lies_meV": 13, "highest_phonon_energy_meV": 65}, "structure": {"cell": {"a": 3.934, "c": 10.208}, "sites": [["Zr", "2a", 0, 0, 0], ["Pd", "4d", 0, 0.5, 0.25], ["Si", "4e", 0, 0, 0.3884]], "relaxed_in": "r²SCAN", "starting_structure": "a calculated one, made by putting other elements into a structure from the Materials Project or the Crystallography Open Database and relaxing it with the learned potential PET-OMat"}, "ground_state": {"method": "r²SCAN", "program": "dft", "energy_above_hull_meV_per_atom": 15, "magnetic_order": "none"}, "notes_on_the_results": {"notes": ["The anisotropic transition temperature is from equations that let the gap vary over the Fermi surface, and follow the density of states away from the Fermi level. At a quarter of that temperature, the middle 90% of the states at the Fermi level have gaps of 0.17 to 0.31 meV, a spread of 60% of their mean.", "With an eighth of the points on the mesh for the Fermi surface, λ comes out within 1%, and the transition within 0.1 K. The full mesh's density of states is within 3% of the converged one. The phonons' own mesh wasn't refined. At q = (0.5, 0, 0.5) in the reciprocal axes of the cell that is given, where a distortion would double the primitive cell, the phonons are merely interpolated, so an instability there could be missed."]}, "run_times": {"this_property": ["r²SCAN single point, 2 runs (5 atoms): 5 s (128 k-points) and 15 s (1,125 k-points) on 4 vCPUs (Intel Xeon).", "r²SCAN relaxation (5 atoms, 512 k-points, 3 steps): 13 s on 4 vCPUs (Intel Xeon).", "r²SCAN DFPT electron–phonon coupling with its ground state, Boltzmann resistivity and Eliashberg equations (5 atoms, 432 k-points, 16-point q-mesh, 8,192-point fine k- and q-mesh): 32 min on 16 vCPUs (AMD EPYC).", "Together these used 8.5 vCPU-hours."]}}